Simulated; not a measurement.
{"material": "amorphous SiO₂/largely crystalline HfO₂ with an oxide layer of 75% Sm and 25% Ta", "family": "dipole layers between amorphous silica and largely crystalline hafnia", "design": {"dopant": "Sm", "codopant": "Ta", "share": 25}, "added_cations_1e14_per_cm2": {"Sm": 5.44, "Ta": 1.81}, "method": "Learned potentials made this structure. NEP89 quenched the two films, and PET-MAD relaxed them, and then, with every mass set to 25 u, melted the middle of the stack at 5000 K, held it at 3200 K for 4.5 ps, cooled it to 1400 K in 9 ps and then to 100 K, and relaxed it. r²SCAN in our DFT code at 500 eV (PAW, Γ point, dipole correction) then relaxed it for up to 12 steps, towards 0.12 eV/Å. Atoms tagged 0 stayed where the potentials put them, and those tagged 2 moved as one body. The undoped stacks' and crystalline oxides' values were calculated beforehand in our DFT code, with the same PAW files. A threshold shift is the vacuum step of a blank, which is the same stack with a layer of HfO₂, less this stack's. The learned potential is poor for open 4f shells, so it melted Y in place of Sm, and only the DFT relaxation tells the two apart. There Sm is trivalent, with its 4f electrons held in the core, so their levels are left out of the gap.", "check_against_measurements": "This method missed its check: for six elements, differences between mean shifts were 0.32 V off, where 0.25 was allowed and predicting no change gives 0.44. That supports a large change's direction, and not its size. The other quantities are unchecked. No measured shift was compared for Sm.", "limits": "There is no silicon channel, gate metal or fixed charge, and the layer was put at the interface by hand. The potentials have no explicit long-range electrostatics. PET-MAD's energies favour large dipoles more than r²SCAN's do, so it probably exaggerates differences between layers. The slab's free faces can set its gap. The melt's height is fixed by an assumed volume for each oxide, which the added thickness mostly repeats.", "note": "This is one small glass. Its step scatters from glass to glass by 0.6 to 1.2 V, depending on the layer, so only the mean of many is a prediction. A state's shares are as our DFT code divides it among the atoms, and another division would give other shares.", "caution": "Some of these results are doubtful; see the notes after them.", "zero_of_the_shifts": "The blank only adds HfO₂ to HfO₂, which should shift nothing, yet its vacuum step lies 0.26 ± 0.05 V from that of the stack with no layer, for an unknown cause. So the zero of these shifts is unsure by about that much, and those from the blank were mostly more negative than the measured ones.", "threshold_shift_of_all_cells_V": {"mean": -0.351, "standard_error": 0.07, "cells": 128, "mean_from_the_stack_with_no_layer": -0.087}, "r2SCAN": {"vacuum_step_hafnia_less_silica_eV": -1.46, "slab_gap_eV": 3.717, "highest_filled_state_shares": {"Si": 0.04, "O": 0.96, "Hf": 0.0, "Sm": 0.0, "Ta": 0.0}, "lowest_empty_state_shares": {"Si": 0.03, "O": 0.36, "Hf": 0.02, "Sm": 0.04, "Ta": 0.56}, "threshold_shift_V": -0.622, "largest_force_left_eV_per_angstrom": 0.075, "dopants": {"Sm": {"effective_coordination_number": 5.41, "oxygen_bond_angstrom": 2.315, "share_of_its_oxygens_on_Si": 0.45, "share_of_its_oxygens_on_Hf": 0.52}, "Ta": {"effective_coordination_number": 5.55, "oxygen_bond_angstrom": 1.973, "share_of_its_oxygens_on_Si": 0.55, "share_of_its_oxygens_on_Hf": 0.36}}, "Si_O_Si_bridges": 41, "oxygens_on_one_Si": 15, "O_O_bonds": 0}, "structure_from_the_learned_potentials": {"cell_angstrom": [10.5, 10.5, 29.0], "elements": "Si Si Si O O Si O Si O O O O O Si O Si O Si O O O Si O O Si O O O O O Si Si Si O Si Si O Si O O O O Si O Si O O O O O Si Si O O O Si Si O O O Si O O Si O O O O O O O O Hf O O O Hf O O O O O O O O O O O Hf Hf O O O O Hf O Hf Hf Hf Hf Hf O O O O Hf O Hf O Hf Hf O O O O Hf O O Hf O Hf Hf Hf O O Hf Hf O Hf Hf O O O O Hf O O O O O O O O O O O O Sm Sm O Sm O O Sm O Sm Sm Ta O O O O O O Ta O", "tags": "1000001001111010101000100000111111001100000110100011111111101111011010001222122122122221111112211121212112121222112111222112211122122121112212211111111111111111111111", "positions_angstrom": [[4.72, 6.355, 11.862], [4.351, 6.326, 8.699], [2.448, 8.462, 7.851], [2.838, 4.144, 6.01], [7.627, 9.33, 5.153], [5.653, 1.527, 7.6], [5.108, 1.029, 9.242], [7.677, 0.293, 5.847], [6.146, 0.677, 6.281], [7.896, 6.36, 17.844], [9.698, 7.949, 11.2], [4.103, 6.338, 10.331], [10.213, 2.958, 11.091], [7.079, 5.138, 5.953], [9.284, 1.146, 12.426], [1.261, 4.443, 6.26], [1.126, 5.498, 14.214], [0.442, 7.311, 6.201], [5.341, 2.652, 11.481], [1.574, 8.473, 6.467], [0.241, 3.421, 5.459], [9.214, 2.897, 5.776], [8.981, 5.6, 12.187], [8.537, 1.519, 5.116], [8.112, 7.9, 5.783], [5.745, 7.101, 8.541], [7.882, 7.853, 7.404], [10.353, 6.924, 7.652], [10.446, 5.689, 10.008], [7.783, 3.336, 10.943], [0.243, 8.164, 12.408], [8.811, 2.007, 11.019], [9.228, 6.407, 10.847], [1.467, 7.122, 12.201], [7.291, 6.694, 8.393], [4.309, 4.074, 6.689], [3.6, 9.545, 13.94], [4.922, 9.44, 12.969], [3.362, 9.729, 8.198], [4.557, 2.524, 7.001], [8.149, 4.062, 5.391], [8.451, 0.153, 7.265], [8.473, 1.536, 8.133], [0.794, 9.697, 12.567], [5.739, 1.191, 10.856], [7.405, 5.312, 7.545], [1.544, 7.681, 9.114], [3.285, 7.091, 7.765], [7.002, 2.208, 8.203], [9.685, 7.836, 5.348], [1.295, 2.934, 11.329], [10.121, 8.623, 15.164], [7.969, 6.57, 9.834], [3.582, 5.875, 12.928], [7.239, 0.882, 11.236], [7.779, 6.797, 16.224], [1.965, 5.699, 12.817], [9.092, 1.267, 9.583], [4.12, 0.592, 16.297], [4.376, 4.826, 8.124], [6.561, 3.707, 11.969], [5.929, 5.229, 11.926], [1.74, 4.413, 11.847], [0.744, 6.124, 8.709], [0.984, 4.418, 7.88], [2.152, 2.222, 10.16], [2.512, 4.564, 16.316], [9.368, 2.627, 7.373], [4.707, 0.012, 11.58], [7.318, 6.586, 5.218], [1.026, 5.926, 5.623], [5.529, 4.662, 5.763], [1.168, 9.91, 19.713], [3.768, 6.328, 22.061], [6.255, 1.082, 23.82], [3.768, 9.828, 22.063], [6.504, 2.894, 19.685], [6.298, 6.329, 21.863], [1.051, 6.324, 21.884], [5.19, 4.564, 20.196], [6.254, 4.58, 23.818], [3.456, 1.075, 23.881], [5.16, 1.054, 20.207], [8.695, 8.076, 23.884], [1.01, 4.575, 23.84], [6.255, 8.085, 23.813], [9.025, 2.822, 22.069], [7.884, 2.975, 18.067], [6.515, 9.78, 19.796], [3.851, 8.056, 18.478], [2.462, 6.557, 17.948], [1.577, 1.91, 12.624], [6.612, 7.781, 15.886], [6.297, 9.835, 21.859], [2.307, 6.326, 23.464], [10.186, 9.92, 18.24], [1.315, 6.354, 19.767], [9.187, 4.493, 18.374], [10.142, 1.073, 22.364], [8.7, 1.038, 17.966], [7.548, 9.827, 23.448], [2.302, 4.568, 19.772], [1.052, 9.827, 21.883], [2.394, 8.132, 19.92], [2.476, 2.521, 18.029], [2.307, 2.824, 23.464], [5.118, 2.707, 18.229], [10.14, 4.573, 22.366], [7.683, 7.993, 19.956], [7.548, 6.326, 23.451], [2.307, 9.826, 23.464], [9.024, 9.824, 22.067], [10.383, 8.122, 20.203], [3.95, 8.355, 16.384], [6.3, 2.825, 21.861], [1.206, 2.697, 19.741], [2.464, 0.998, 19.993], [7.63, 1.046, 19.675], [7.548, 2.823, 23.45], [3.455, 8.076, 23.88], [4.886, 4.578, 22.344], [1.246, 6.048, 16.326], [6.443, 6.295, 19.739], [1.052, 2.82, 21.882], [3.77, 2.827, 22.065], [9.147, 8.145, 18.561], [3.883, 1.065, 18.506], [10.328, 4.464, 20.075], [4.885, 8.079, 22.342], [4.888, 1.078, 22.344], [7.685, 9.591, 18.024], [1.011, 8.077, 23.841], [8.694, 4.573, 23.882], [7.69, 4.694, 19.816], [10.141, 8.076, 22.366], [10.307, 4.648, 16.442], [10.452, 1.079, 20.269], [7.649, 0.937, 16.212], [1.012, 1.077, 23.841], [8.698, 1.072, 23.882], [10.357, 2.558, 18.08], [9.025, 6.325, 22.072], [3.454, 4.577, 23.879], [5.132, 8.089, 20.214], [9.2, 7.825, 16.281], [10.466, 6.441, 18.232], [5.082, 6.413, 18.264], [3.805, 4.539, 18.198], [9.28, 4.57, 13.992], [9.655, 10.128, 14.793], [7.722, 1.186, 14.029], [10.023, 2.386, 14.566], [7.986, 5.556, 15.291], [6.12, 9.765, 16.291], [9.965, 7.772, 13.801], [1.164, 2.809, 16.259], [3.003, 0.346, 10.003], [0.386, 0.857, 13.633], [1.565, 0.744, 15.198], [5.106, 9.798, 18.33], [1.167, 8.386, 15.714], [6.139, 10.078, 13.849], [5.101, 7.931, 12.305], [7.198, 3.269, 13.424], [2.887, 9.767, 15.789], [2.479, 9.889, 17.917]]}, "structure_after_r2SCAN": {"cell_angstrom": [10.5, 10.5, 29.0], "elements": "Si Si Si O O Si O Si O O O O O Si O Si O Si O O O Si O O Si O O O O O Si Si Si O Si Si O Si O O O O Si O Si O O O O O Si Si O O O Si Si O O O Si O O Si O O O O O O O O Hf O O O Hf O O O O O O O O O O O Hf Hf O O O O Hf O Hf Hf Hf Hf Hf O O O O Hf O Hf O Hf Hf O O O O Hf O O Hf O Hf Hf Hf O O Hf Hf O Hf Hf O O O O Hf O O O O O O O O O O O O Sm Sm O Sm O O Sm O Sm Sm Ta O O O O O O Ta O", "tags": "1000001001111010101000100000111111001100000110100011111111101111011010001222122122122221111112211121212112121222112111222112211122122121112212211111111111111111111111", "positions_angstrom": [[4.834, 6.22, 11.761], [4.351, 6.326, 8.699], [2.448, 8.462, 7.851], [2.838, 4.144, 6.01], [7.627, 9.33, 5.153], [5.653, 1.527, 7.6], [5.138, 0.943, 9.156], [7.677, 0.293, 5.847], [6.146, 0.677, 6.281], [8.084, 6.149, 17.555], [9.827, 7.899, 10.962], [4.092, 6.257, 10.306], [10.243, 2.953, 11.178], [7.079, 5.138, 5.953], [9.437, 0.886, 12.156], [1.261, 4.443, 6.26], [1.253, 5.377, 13.939], [0.442, 7.311, 6.201], [5.384, 2.528, 11.359], [1.574, 8.473, 6.467], [0.241, 3.421, 5.459], [9.214, 2.897, 5.776], [8.934, 5.634, 12.088], [8.537, 1.519, 5.116], [8.112, 7.9, 5.783], [5.745, 7.101, 8.541], [7.882, 7.853, 7.404], [10.353, 6.924, 7.652], [10.436, 5.594, 9.943], [7.85, 3.242, 10.782], [0.5, 8.043, 12.044], [8.881, 1.928, 10.926], [9.242, 6.381, 10.743], [1.683, 6.957, 11.866], [7.291, 6.694, 8.393], [4.309, 4.074, 6.689], [3.701, 9.298, 13.686], [5.033, 9.261, 12.747], [3.362, 9.729, 8.198], [4.557, 2.524, 7.001], [8.149, 4.062, 5.391], [8.451, 0.153, 7.265], [8.473, 1.536, 8.133], [1.106, 9.567, 12.07], [5.766, 1.067, 10.716], [7.405, 5.312, 7.545], [1.545, 7.655, 9.109], [3.285, 7.091, 7.765], [7.002, 2.208, 8.203], [9.685, 7.836, 5.348], [1.356, 2.847, 11.114], [10.318, 8.383, 14.86], [7.939, 6.566, 9.824], [3.725, 5.745, 12.857], [7.28, 0.801, 11.131], [7.934, 6.502, 15.923], [2.134, 5.571, 12.584], [9.211, 1.228, 9.51], [4.255, 0.347, 16.025], [4.376, 4.826, 8.124], [6.618, 3.57, 11.807], [6.012, 5.087, 11.764], [1.934, 4.269, 11.634], [0.755, 6.088, 8.675], [0.984, 4.418, 7.88], [2.035, 2.167, 9.831], [2.701, 4.363, 15.933], [9.368, 2.627, 7.373], [4.782, -0.132, 11.45], [7.318, 6.586, 5.218], [1.026, 5.926, 5.623], [5.529, 4.662, 5.763], [1.355, 9.617, 19.391], [3.94, 6.034, 21.725], [6.428, 0.788, 23.484], [3.941, 9.534, 21.727], [6.71, 2.608, 19.365], [6.47, 6.034, 21.527], [1.223, 6.03, 21.548], [5.391, 4.28, 19.854], [6.427, 4.286, 23.482], [3.628, 0.78, 23.545], [5.333, 0.768, 19.893], [8.868, 7.782, 23.548], [1.182, 4.281, 23.504], [6.428, 7.791, 23.477], [9.197, 2.527, 21.733], [8.11, 2.671, 17.789], [6.7, 9.488, 19.489], [4.038, 7.778, 18.178], [2.65, 6.307, 17.638], [1.775, 1.68, 12.27], [6.766, 7.45, 15.507], [6.47, 9.541, 21.523], [2.479, 6.031, 23.128], [10.397, 9.602, 17.896], [1.501, 6.077, 19.442], [9.384, 4.208, 18.035], [10.315, 0.779, 22.028], [8.951, 0.745, 17.742], [7.72, 9.532, 23.112], [2.484, 4.295, 19.434], [1.224, 9.532, 21.547], [2.583, 7.852, 19.626], [2.705, 2.257, 17.739], [2.479, 2.53, 23.127], [5.368, 2.364, 17.889], [10.312, 4.279, 22.03], [7.877, 7.711, 19.677], [7.72, 6.032, 23.114], [2.479, 9.531, 23.128], [9.197, 9.53, 21.731], [10.565, 7.829, 19.877], [4.13, 8.086, 16.078], [6.472, 2.53, 21.525], [1.406, 2.428, 19.416], [2.631, 0.716, 19.686], [7.803, 0.754, 19.393], [7.72, 2.528, 23.114], [3.628, 7.781, 23.544], [5.059, 4.284, 22.008], [1.414, 5.831, 16.027], [6.644, 6.025, 19.422], [1.224, 2.526, 21.546], [3.943, 2.533, 21.729], [9.326, 7.853, 18.256], [4.077, 0.785, 18.212], [10.51, 4.192, 19.74], [5.058, 7.785, 22.006], [5.06, 0.784, 22.008], [7.888, 9.303, 17.754], [1.183, 7.783, 23.505], [8.866, 4.278, 23.546], [7.885, 4.426, 19.464], [10.313, 7.782, 22.03], [10.501, 4.404, 16.117], [10.598, 0.791, 19.897], [7.95, 0.671, 15.982], [1.184, 0.783, 23.505], [8.87, 0.778, 23.546], [10.575, 2.311, 17.762], [9.198, 6.031, 21.736], [3.626, 4.283, 23.543], [5.312, 7.798, 19.896], [9.361, 7.535, 15.904], [10.654, 6.173, 17.9], [5.319, 6.195, 17.923], [4.054, 4.269, 17.807], [9.454, 4.339, 13.704], [9.876, 9.886, 14.463], [7.832, 0.981, 13.769], [10.251, 2.128, 14.228], [8.091, 5.155, 15.147], [6.316, 9.486, 15.996], [10.281, 7.63, 13.453], [1.415, 2.546, 15.902], [2.766, 0.178, 10.141], [0.559, 0.633, 13.312], [1.753, 0.439, 14.83], [5.27, 9.513, 18.048], [1.332, 8.14, 15.477], [6.25, 9.861, 13.626], [5.282, 7.768, 12.129], [7.294, 3.113, 13.231], [3.036, 9.494, 15.542], [2.647, 9.603, 17.623]]}, "notes_on_the_results": {"known_limit": "Where our DFT code holds a lanthanide's 4f shell in the core, it uses pslibrary's PAW files with an added f projector. That projector was set by agreement with VASP, so a repeat in VASP isn't wholly independent. "}, "run_times": ["melt and quench of 2 cells with the learned potential PET-MAD, 64 runs (166 atoms): 3,091 to 5,809 s each on 4 vCPUs (AMD EPYC, Intel Xeon).", "r²SCAN relaxation in our DFT code, 128 runs (166 atoms): 147 to 1,119 s each on 16 vCPUs (AMD EPYC, Intel Xeon).", "HSE06 single point in our DFT code, 4 runs (166 atoms): 480 to 665 s each on 16 vCPUs (AMD EPYC)."]}